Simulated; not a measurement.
{"formula": "Cu2NiSn3S8", "space_group": "R-3m", "property": "relaxed structure and formation energy", "method": {"name": "r²SCAN", "program": "dft", "known_error": "On compounds other than oxides and halides in our tests, it missed measured formation enthalpies by 0.06 eV per atom and volumes by 1.6% on average. Its competing phases and elements may have used any of our builds. Put on one zero, their energies agreed within 0.13 meV per atom in nine of ten, but about one magnetic run in fifty ended in another state."}, "notes": ["A learned potential took the relaxation's first steps, and DFT finished it. No distortion of lower symmetry was looked for, except any that an order of spins or orbitals brings, so the crystal may be unstable against one.", "The values with spin–orbit coupling rest on a further run, with no atom moved and the spins started along c. All the others leave it out.", "The hull is built from a list of measured and predicted phases of these elements, in the same method. Most of those were relaxed by a learned potential and then loosely by DFT, which in a few left the potential's cell as it was.", "In our tests the cohesive energies of 22 transition metals missed by 0.4 eV per atom on average, and a compound carries its elements' errors in proportion.", "A label such as S1 counts that element's sites, in the structure's order.", "Our list of phases has no other structure of this formula, so none was compared.", "The relaxed crystal is itself among the listed phases, one from the Materials Project.", "Its gap is called direct or indirect in the zone of the magnetic cell, which is twice as large as the crystal's primitive cell and folds its bands.", "r²SCAN can choose the wrong magnetic order, or give one to a crystal that really has none."], "caution": "Some of these results are doubtful; see the notes after them.", "values": {"formation_energy_eV_per_atom": -0.503, "energy_above_hull_meV_per_atom": 0, "cohesive_energy_eV_per_atom": 3.78, "band_gap_eV": 0.64, "gap_is_direct": false, "least_direct_gap_eV": 0.72, "density_g_per_cm3": 4.83, "volume_Å3_per_atom": 19.62, "magnetic_order": "antiferromagnetic", "kind_of_order_is_decided_in_this_method": true, "net_moment_μB_per_formula_unit": 0.0, "formation_energy_with_spin_orbit_eV_per_atom": -0.499, "band_gap_with_spin_orbit_eV": 0.64, "dimensions_of_bonding": 3, "is_polar": false, "nearest_neighbours_Å": {"Cu–S": 2.3, "Ni–S": 2.46, "Sn–S": 2.55}, "neighbours": {"Cu": "4 S (3 at 2.30 and 1 at 2.36 Å) [CuS₄ tetrahedron, angles 103 to 115°]", "Ni": "6 S at 2.46 Å [NiS₆ octahedron]", "Sn": "6 S (4 at 2.55 and 2 at 2.60 Å) [SnS₆ octahedron, angles 85 to 95°]", "S1": "1 Cu at 2.36 Å and 3 Sn at 2.60 Å", "S2": "1 Cu at 2.30 Å, 1 Ni at 2.46 Å and 2 Sn at 2.55 Å"}, "shortest_distances_of_other_pairs_Å": {"Ni–Sn": 3.63, "Sn–Sn": 3.67}, "lowest_mixture_of_other_formulas": [{"formula": "Cu3SnS4", "space_group": "I-42m", "share_of_atoms": 0.381, "formation_energy_eV_per_atom": -0.435, "structure_is_from": "Alexandria"}, {"formula": "SnS2", "space_group": "P-3m1", "share_of_atoms": 0.357, "formation_energy_eV_per_atom": -0.492, "structure_is_from": "the Materials Project"}, {"formula": "NiS", "space_group": "P6_3/mmc", "share_of_atoms": 0.143, "formation_energy_eV_per_atom": -0.486}, {"formula": "Sn2S3", "space_group": "Pnma", "share_of_atoms": 0.119, "formation_energy_eV_per_atom": -0.491, "structure_is_from": "the Materials Project"}], "energy_above_that_mixture_meV_per_atom": -33}, "measured": ["Measured on Cu2NiSn3S8 (cubic, Fd-3m): density 4.85 g/cm³ (X-ray density).", "Measured on Cu2NiSn3S8 (cubic, Fd-3m): density 4.85 g/cm³ (calculated from X-ray cell)."], "structure": {"cell": {"a": 7.336, "c": 17.683}, "sites": [["Cu", "6c", 0, 0, 0.3849], ["Ni", "3a", 0, 0, 0], ["Sn", "9d", 0.5, 0, 0.5], ["S", "6c", 0, 0, 0.2516], ["S", "18h", 0.1569, 0.8431, 0.0811]], "relaxed_in": "r²SCAN", "before_relaxation": {"source": "a calculated one from the Materials Project", "space_group": "R-3m", "cell": {"a": 7.377, "c": 17.824}, "sites": [["Cu", "6c", 0, 0, 0.3823], ["Ni", "3a", 0, 0, 0], ["Sn", "9d", 0.5, 0, 0.5], ["S", "6c", 0, 0, 0.2512], ["S", "18h", 0.1564, 0.8436, 0.0799]]}}, "notes_on_the_results": {"notes": ["Through its 4 S, Cu shares corners with 3 Ni and 9 Sn. Through its 6 S, Ni shares edges with 6 Sn, and corners with 6 Cu. Through its 6 S, Sn shares edges with 2 Ni and 4 Sn, and corners with 6 Cu.", "The formation energy is relative to fcc Cu, ferromagnetic fcc Ni, grey Sn and orthorhombic S₈.", "Without a U, the gap in r²SCAN of a compound with moments on an open d shell can be several times too narrow."]}, "run_times": {"relaxation_and_ground_state": ["The learned potential PET-OMat, first guess at the structure, which DFT may not use (14 atoms): 11 s on 4 vCPUs (AMD EPYC).", "r²SCAN single point, 6 runs: from 8 s (14 atoms, 50 k-points, light settings) to 24 s (14 atoms, 5×5×5 k-mesh, spin-polarised) on 4 vCPUs (AMD EPYC), summing to 95 s.", "r²SCAN single point, 5 runs (spin-polarised): from 10 s (14 atoms, 6×6×6 k-mesh) to 23 s (28 atoms, 72 k-points) on 16 vCPUs (AMD EPYC), summing to 87 s.", "r²SCAN relaxation (14 atoms, 4×4×4 k-mesh, spin-polarised, 6 steps): 16 s on 16 vCPUs (AMD EPYC).", "r²SCAN single point with band energies, 3 runs (28 atoms, spin-polarised): from 17 s (24 k-points, bands at 12 k-points) to 83 s (72 k-points, bands at 96 k-points) on 16 vCPUs (AMD EPYC), summing to 2.4 min.", "r²SCAN+SOC single point with band energies (28 atoms, 24 k-points, bands at 12 k-points): 63 s on 16 vCPUs (AMD EPYC).", "Together these used 89 vCPU-minutes."]}}